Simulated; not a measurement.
{"series": "Zn adatoms at steps of Hf", "what_changes": "the step", "about": "These values are gathered from the members' own records, and the series may have further members that aren't given here. A pair of members is compared in the methods that have both. The methods disagree on it if two put it in opposite orders, each by more than any stated margin, and it's otherwise too close to tell if one is within that margin. Signs are counted likewise. A percentage is null where the mean size is within the margin. Agreement between methods doesn't show that they're right.", "quantities": [{"quantity": "barrier for hopping along the step's foot, in eV", "methods_and_checks": ["Plane-wave PAW in the DFT code. Sites and paths were searched on a learned potential that was corrected to each member's first method, and were converged in every semilocal one, while any hybrid's values are single points. The steps lie only four to six rows apart, and wider terraces weren't tried. That, the slab's thinness and its k-mesh can each move a small value by a large part of itself. A barrier for hopping is the highest saddle on the lowest route that was found from the adatom's lowest site to a copy of it, less that site's energy. Against 5 measured barriers along steps, r²SCAN+rVV10's median error is 35% (0.27 eV), and against 10 measured Ehrlich–Schwoebel barriers it is 0.15 eV (120% of their mean size), with 0.68 eV the worst. PBEsol's are 39% and 136%, and RPBE's 30% and 98%. Always guessing the median measured value would err by 18% and 0.05 eV (44%), so both miss our marks. It was noticed afterwards that one measured descent probably counts from a trap at the step's brink. Counted so, r²SCAN+rVV10's median error falls to 0.10 eV (85%), which still misses. Real steps have kinks, at which descent can be easier."], "members": [{"member": "a B step (with a triangular microfacet) of Hf(0001)", "note": "Its own record lists a doubt.", "PBEsol": 0.391, "r²SCAN+rVV10": 0.524, "RPBE": 0.406}, {"member": "an A step (with a square microfacet) of Hf(0001)", "note": "Its own record lists a doubt.", "PBEsol": 0.416, "r²SCAN+rVV10": 0.439, "RPBE": 0.358}], "agreement": {"margin": 0.02, "all methods": {"on_each_member's_sign": {"agree": 2, "disagree": 0}, "on_each_pair's_order": {"agree": 0, "disagree": 1}}, "r²SCAN+rVV10 against PBEsol": {"on_each_member's_sign": {"agree": 2, "disagree": 0}, "on_each_pair's_order": {"agree": 0, "disagree": 1}, "mean_difference": 0.078, "mean_absolute_difference_as_percent_of_the_mean_size": 19.3, "mean_absolute_difference_in_changes_between_members_as_percent_of_their_mean_size": 440.0}, "RPBE against PBEsol": {"on_each_member's_sign": {"agree": 2, "disagree": 0}, "on_each_pair's_order": {"agree": 0, "disagree": 1}, "mean_difference": -0.0215, "mean_absolute_difference_as_percent_of_the_mean_size": 9.0, "mean_absolute_difference_in_changes_between_members_as_percent_of_their_mean_size": 292.0}}}, {"quantity": "Ehrlich–Schwoebel barrier, by a hop, in eV", "methods_and_checks": ["Plane-wave PAW in the DFT code. Sites and paths were searched on a learned potential that was corrected to each member's first method, and were converged in every semilocal one, while any hybrid's values are single points. The steps lie only four to six rows apart, and wider terraces weren't tried. That, the slab's thinness and its k-mesh can each move a small value by a large part of itself. An Ehrlich–Schwoebel barrier is the descent's saddle less that of the terrace's hop. Against 5 measured barriers along steps, r²SCAN+rVV10's median error is 35% (0.27 eV), and against 10 measured Ehrlich–Schwoebel barriers it is 0.15 eV (120% of their mean size), with 0.68 eV the worst. PBEsol's are 39% and 136%, and RPBE's 30% and 98%. Always guessing the median measured value would err by 18% and 0.05 eV (44%), so both miss our marks. It was noticed afterwards that one measured descent probably counts from a trap at the step's brink. Counted so, r²SCAN+rVV10's median error falls to 0.10 eV (85%), which still misses. Real steps have kinks, at which descent can be easier."], "members": [{"member": "a B step (with a triangular microfacet) of Hf(0001)", "note": "Its own record lists a doubt.", "PBEsol": 0.484, "r²SCAN+rVV10": 0.527, "RPBE": 0.379}, {"member": "an A step (with a square microfacet) of Hf(0001)", "note": "Its own record lists a doubt.", "PBEsol": 0.554, "r²SCAN+rVV10": 0.566, "RPBE": 0.43}], "agreement": {"margin": 0.02, "all methods": {"on_each_member's_sign": {"agree": 2, "disagree": 0}, "on_each_pair's_order": {"agree": 1, "disagree": 0}}, "r²SCAN+rVV10 against PBEsol": {"on_each_member's_sign": {"agree": 2, "disagree": 0}, "on_each_pair's_order": {"agree": 1, "disagree": 0}, "mean_difference": 0.0275, "mean_absolute_difference_as_percent_of_the_mean_size": 5.3, "mean_absolute_difference_in_changes_between_members_as_percent_of_their_mean_size": 44.3}, "RPBE against PBEsol": {"on_each_member's_sign": {"agree": 2, "disagree": 0}, "on_each_pair's_order": {"agree": 1, "disagree": 0}, "mean_difference": -0.115, "mean_absolute_difference_as_percent_of_the_mean_size": 22.1, "mean_absolute_difference_in_changes_between_members_as_percent_of_their_mean_size": 27.1}}}, {"quantity": "Ehrlich–Schwoebel barrier, by exchange, in eV", "methods_and_checks": ["Plane-wave PAW in the DFT code. Sites and paths were searched on a learned potential that was corrected to each member's first method, and were converged in every semilocal one, while any hybrid's values are single points. The steps lie only four to six rows apart, and wider terraces weren't tried. That, the slab's thinness and its k-mesh can each move a small value by a large part of itself. An Ehrlich–Schwoebel barrier is the descent's saddle less that of the terrace's hop. Against 5 measured barriers along steps, r²SCAN+rVV10's median error is 35% (0.27 eV), and against 10 measured Ehrlich–Schwoebel barriers it is 0.15 eV (120% of their mean size), with 0.68 eV the worst. PBEsol's are 39% and 136%, and RPBE's 30% and 98%. Always guessing the median measured value would err by 18% and 0.05 eV (44%), so both miss our marks. It was noticed afterwards that one measured descent probably counts from a trap at the step's brink. Counted so, r²SCAN+rVV10's median error falls to 0.10 eV (85%), which still misses. Real steps have kinks, at which descent can be easier."], "members": [{"member": "a B step (with a triangular microfacet) of Hf(0001)", "note": "Its own record lists a doubt.", "PBEsol": 0.432, "r²SCAN+rVV10": 0.465, "RPBE": 0.588}, {"member": "an A step (with a square microfacet) of Hf(0001)", "note": "Its own record lists a doubt.", "PBEsol": 0.715, "r²SCAN+rVV10": 0.779, "RPBE": 0.874}], "agreement": {"margin": 0.02, "all methods": {"on_each_member's_sign": {"agree": 2, "disagree": 0}, "on_each_pair's_order": {"agree": 1, "disagree": 0}}, "r²SCAN+rVV10 against PBEsol": {"on_each_member's_sign": {"agree": 2, "disagree": 0}, "on_each_pair's_order": {"agree": 1, "disagree": 0}, "mean_difference": 0.0485, "mean_absolute_difference_as_percent_of_the_mean_size": 8.5, "mean_absolute_difference_in_changes_between_members_as_percent_of_their_mean_size": 11.0}, "RPBE against PBEsol": {"on_each_member's_sign": {"agree": 2, "disagree": 0}, "on_each_pair's_order": {"agree": 1, "disagree": 0}, "mean_difference": 0.158, "mean_absolute_difference_as_percent_of_the_mean_size": 27.5, "mean_absolute_difference_in_changes_between_members_as_percent_of_their_mean_size": 1.1}}}, {"quantity": "energy at the step's foot, from the terrace, in eV", "methods_and_checks": ["Plane-wave PAW in the DFT code. Sites and paths were searched on a learned potential that was corrected to each member's first method, and were converged in every semilocal one, while any hybrid's values are single points. The steps lie only four to six rows apart, and wider terraces weren't tried. That, the slab's thinness and its k-mesh can each move a small value by a large part of itself. It is negative where the step's foot binds the adatom more strongly than the terrace does. It wasn't checked against measurements."], "members": [{"member": "a B step (with a triangular microfacet) of Hf(0001)", "note": "Its own record lists a doubt.", "PBEsol": -0.433, "r²SCAN+rVV10": -0.502, "RPBE": -0.303}, {"member": "an A step (with a square microfacet) of Hf(0001)", "note": "Its own record lists a doubt.", "PBEsol": -0.464, "r²SCAN+rVV10": -0.492, "RPBE": -0.334}], "agreement": {"margin": 0.02, "all methods": {"on_each_member's_sign": {"agree": 2, "disagree": 0}, "on_each_pair's_order": {"agree": 0, "disagree": 0, "too_close_to_tell": 1}}, "r²SCAN+rVV10 against PBEsol": {"on_each_member's_sign": {"agree": 2, "disagree": 0}, "on_each_pair's_order": {"agree": 0, "disagree": 0, "too_close_to_tell": 1}, "mean_difference": -0.0485, "mean_absolute_difference_as_percent_of_the_mean_size": 10.8, "mean_absolute_difference_in_changes_between_members_as_percent_of_their_mean_size": 132.3}, "RPBE against PBEsol": {"on_each_member's_sign": {"agree": 2, "disagree": 0}, "on_each_pair's_order": {"agree": 1, "disagree": 0}, "mean_difference": 0.13, "mean_absolute_difference_as_percent_of_the_mean_size": 29.0, "mean_absolute_difference_in_changes_between_members_as_percent_of_their_mean_size": 0.0}}}, {"quantity": "adsorption energy at the step's foot, in eV", "methods_and_checks": ["Plane-wave PAW in the DFT code. Sites and paths were searched on a learned potential that was corrected to each member's first method, and were converged in every semilocal one, while any hybrid's values are single points. The steps lie only four to six rows apart, and wider terraces weren't tried. That, the slab's thinness and its k-mesh can each move a small value by a large part of itself. An adsorption energy is from the clean slab and the free atom, and is negative where the atom binds. Against 26 measured adsorption energies of metal atoms, nearly all on metals, r²SCAN+rVV10's median error is 26% (0.53 eV; always guessing the measured median gives 15%), and it binds too strongly in 21. That misses our mark of 10%."], "members": [{"member": "a B step (with a triangular microfacet) of Hf(0001)", "note": "Its own record lists a doubt.", "PBEsol": -2.249, "r²SCAN+rVV10": -2.459, "RPBE": -1.548}, {"member": "an A step (with a square microfacet) of Hf(0001)", "note": "Its own record lists a doubt.", "PBEsol": -2.252, "r²SCAN+rVV10": -2.446, "RPBE": -1.54}], "agreement": {"margin": 0.02, "all methods": {"on_each_member's_sign": {"agree": 2, "disagree": 0}, "on_each_pair's_order": {"agree": 0, "disagree": 0, "too_close_to_tell": 1}}, "r²SCAN+rVV10 against PBEsol": {"on_each_member's_sign": {"agree": 2, "disagree": 0}, "on_each_pair's_order": {"agree": 0, "disagree": 0, "too_close_to_tell": 1}, "mean_difference": -0.202, "mean_absolute_difference_as_percent_of_the_mean_size": 9.0, "mean_absolute_difference_in_changes_between_members_as_percent_of_their_mean_size": null}, "RPBE against PBEsol": {"on_each_member's_sign": {"agree": 2, "disagree": 0}, "on_each_pair's_order": {"agree": 0, "disagree": 0, "too_close_to_tell": 1}, "mean_difference": 0.706, "mean_absolute_difference_as_percent_of_the_mean_size": 31.4, "mean_absolute_difference_in_changes_between_members_as_percent_of_their_mean_size": null}}}]}